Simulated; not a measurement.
{"formula": "MnNiPd14", "space_group": "P4/mmm", "property": "orbital make-up of the electronic states", "method": {"name": "r²SCAN, with Löwdin's projections of the states", "program": "our DFT code", "known_error": "In our tests on 61 crystals, our DFT code and VASP agreed within 0.05 eV on a centre and 1 point on a share nine times in ten, but another choice of orbitals often changes a share by 10 to 60% of itself, and typically moves a centre by 0.1 eV, or by 0.3 for an early metal's d and 0.7 for a metal's p."}, "notes": ["Our DFT code projects the states on free atoms' orbitals, made orthogonal by Löwdin's method, and our own script averages over energy, so counts and shares are approximate.", "A shell's centre is the mean energy of the middle 80% of its filled states, over all its element's atoms, and its marks are the means around their 10% and 90% points. Its count includes its share of the bonds, so a formally empty shell has one too.", "Energies are from the Fermi level, and states are counted down to −12 eV. A shell may have gaps between its marks, so its centre is a mean and needn't be a level. Weight in a distant band can pull a mark far out, and the centre too.", "Densities of states are of both spins, and are converged to about 5%, except beside narrow peaks and in dips. Those at the Fermi level are averaged over about 0.1 eV, so beside a steep edge they take in its tail.", "The rest of the states lies in shells that aren't named, such as most elements' outer s, or in no orbital, as between the atoms. Most metals' empty p shells aren't projected on, so their neighbours' counts and shares take in part of that weight.", "The remaining notes are on the crystal's structure and ground state.", "r²SCAN can give a metal moments that are too large, or that the real one lacks, and can choose the wrong order."], "values": {"filled_shells": {"Mn 3d": {"electrons_per_atom": 5.4, "centre_eV": -2.78, "lower_mark_eV": -4.7, "upper_mark_eV": -0.9}, "Ni 3d": {"electrons_per_atom": 8.7, "centre_eV": -2.06, "lower_mark_eV": -4.0, "upper_mark_eV": -0.5}, "Pd 4d": {"electrons_per_atom": 9.3, "centre_eV": -2.64, "lower_mark_eV": -4.7, "upper_mark_eV": -0.6}}, "states_at_the_fermi_level_per_eV_per_atom": 1.05, "mean_states_per_eV_per_atom_in_ranges_from_the_fermi_level": {"−1.5 to 0 eV": 1.73, "−0.3 to 0 eV": 1.34, "0 to 0.3 eV": 0.97, "0 to 1.5 eV": 0.46}, "shares_at_the_fermi_level_percent": {"Pd 4d": 81, "Ni 3d": 11, "Mn 3d": 1, "the rest": 8}, "states_at_the_fermi_level_per_eV_per_atom_of_its_element": {"Mn 3d": 0.1, "Ni 3d": 1.84, "Pd 4d": 0.97}}, "structure": {"cell": {"a": 5.486, "c": 7.812}, "sites": [["Mn", "1a", 0, 0, 0], ["Ni", "1c", 0.5, 0.5, 0], ["Pd", "1b", 0, 0, 0.5], ["Pd", "1d", 0.5, 0.5, 0.5], ["Pd", "2e", 0, 0.5, 0.5], ["Pd", "2f", 0, 0.5, 0], ["Pd", "8r", 0.2514, 0.2514, 0.2437]], "relaxed_in": "r²SCAN", "starting_structure": "a calculated one from the Alexandria database"}, "ground_state": {"method": "r²SCAN", "program": "our DFT code", "energy_above_hull_meV_per_atom": 12, "magnetic_order": "ferromagnetic"}, "notes_on_the_results": {"notes": ["Within 1.5 eV of the Fermi level the density of states, per eV and atom and averaged over about 0.1 eV, is highest (2.11) at the lower end of that range. Within 1.5 eV of the Fermi level it is lowest (0.26) at +1.00 eV."]}, "run_times": {"this_property": ["Our DFT code, r²SCAN single point with density of states (16 atoms, 245 k-points, 1,296-point k-mesh for the density of states, spin-polarised): 2.0 min on 16 vCPUs (Intel Xeon)."]}}